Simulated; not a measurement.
{"what": "The passage of one Cu atom through monolayer 1H-TaS₂ with two S vacancies, one in each face and as close as they can be.", "series": ["Metals through monolayer 1H-TaS₂ with two S vacancies, one in each face and as close as they can be (the metal changes)", "Cu through openings in monolayer 1H-TaS₂ (the opening changes)", "Cu through sheets with two chalcogen vacancies, one in each face and as close as they can be (the sheet changes)"], "method": "Plane-wave PAW DFT in our DFT code, with a smooth cutoff about 450 eV, Gaussian smearing of 0.1 eV, a dipole correction and a search for lower electronic states at each minimum and top. Structures, and every value that names no other method, are from rev-vdW-DF2 on a shifted 2×2 k-mesh, at its own lattice constant. The values of r²SCAN+rVV10, RPBE are single points at those structures, and not their own minima or saddles. RPBE has no dispersion. In our tests r²SCAN+rVV10 made cells of this sheet magnetic with no guest, which is probably false and makes that method's values noisy. Each value under energies includes the change that rev-vdW-DF2 gave on a shifted 4×4 k-mesh. The periodic cell is neutral, with one guest, and the sheet free-standing, with no substrate, metal film or field. Energies are static, with no zero-point or thermal terms, and with collinear spin and no spin–orbit coupling.", "search": "The learned potential PET-MAD-S 1.6 proposed the structures: it dropped the atom on up to ten spots of each face (or of one, where they're alike) and put it at 16 random places in the sheet, all within 2.5 Å of the defect's middle, and relaxed 10 ways through, of which 1 had its minima relaxed in DFT. The minima and tops given here were then relaxed in rev-vdW-DF2, with every atom free and the cell fixed, the tops by a climbing elastic band. The atom was also dropped into the widest channel in rev-vdW-DF2 itself. The path is the lowest over all those hops, which may be joined through copies by symmetry. Hops that looked far lower than the highest weren't climbed. No path was tried on which the atom stays behind in place of one of the sheet's, so a lower route may exist.", "lab_check": "The barriers are unchecked, as we found no measured one for a metal's passage through a known opening. Against related measurements, mostly on supported sheets or bulk crystals, r²SCAN+rVV10 missed two of our marks. Taking a top under the free atom's energy plus 0.3 eV as passable, it gave 4 of 5 reported outcomes (3 of them inferred with DFT's help), but not the only one that was blocked, Au at bilayer silica. For K on graphene it gave a binding 46% (0.46 eV) stronger, and a height just over 7% lower, than those on graphite, against marks of 25% and 7%. It met our marks on 6 bond lengths in graphene's holes (1.2% off on average; 4 are EXAFS fits of N-doped carbon powders) and on adatoms' sites and magnetism (5 of 6 right, but not Co's site).", "known_errors": "The search can miss a lower path or minimum. A second one, with other random starts and twice the effort, moved 5 of 58 random cases' barriers by over 0.1 eV: one down by 0.4 eV (53%), and four up by 8 to 14%. Another learned potential led DFT to a barrier over 0.1 eV lower in 2 of 27 (by 4 to 5%), and to such a deeper minimum in 1 of 28 (by 7% of its binding). Cells about twice as large moved 10 barriers by 0.05 eV on average (1.5% of their mean, but 45% of the smallest), and their binding energies by up to 7%, though the cases that depend most on the k-mesh weren't among them. In 4 cases VASP, on the same structures, differed by up to 0.02 eV in the barrier (at most 8%) and up to 0.13 eV in the binding energy (29% of that one).", "definitions": "A minimum counts if the guest has pulled none of the sheet's atoms from its place and lies within 3.3 Å of the defect's axis, or else only where no other was found. A landing is the lowest such one that an atom dropped from that side relaxed into, which can lie within the sheet, or at which the proposed paths stopped at over 2.1 Å from the middle on that side, if the way from there has the same top. A barrier is the path's top over that landing, so it leaves out the energy to get away again afterwards. The binding energy is the free atom's and the empty sheet's, less that of the deepest minimum that counts, which needn't lie on the path. A height is over the sheet's middle plane, as that lies about the atom. The solid metal is fcc Cu.", "empty_sheet": {"cell": "Ta16S30", "unstrained_lattice_constant_A": 3.325, "faces_are_alike": true, "widest_straight_channel_radius_to_the_nuclei_A": 1.89, "cell_moment_muB": {"rev-vdW-DF2": 0.0, "r²SCAN+rVV10": 0.36, "RPBE": 0.0}, "work_function_of_the_upper_face_eV": 5.96, "about": "This is the lowest form that was found from starts near the plain cut. One whose atoms have hopped to other sites could be lower.", "largest_move_as_the_opening_relaxed_A": 0.08}, "free_atom_moment_muB": {"rev-vdW-DF2": 1.0, "r²SCAN+rVV10": 1.0, "RPBE": 1.0}, "energies": {"barrier_from_above_eV": {"rev-vdW-DF2": 0.9, "r²SCAN+rVV10": 0.89, "RPBE": 1.21}, "binding_energy_eV": {"rev-vdW-DF2": 3.47, "r²SCAN+rVV10": 3.9, "RPBE": 2.89}, "top_over_the_free_atom_eV": {"rev-vdW-DF2": -2.58, "r²SCAN+rVV10": -3.0, "RPBE": -1.68}, "deepest_minimum_over_the_solid_metal_eV": {"rev-vdW-DF2": 0.12}, "top_over_the_solid_metal_eV": {"rev-vdW-DF2": 1.02}, "deepest_minimum_over_an_adatom_on_the_perfect_sheet_eV": {"rev-vdW-DF2": -0.41, "r²SCAN+rVV10": -0.65, "RPBE": -0.44}, "top_over_an_adatom_on_the_perfect_sheet_eV": {"rev-vdW-DF2": 0.48, "r²SCAN+rVV10": 0.24, "RPBE": 0.77}}, "agreement": {"barrier_from_above": "The 3 functionals span 0.32 eV (36% of rev-vdW-DF2's value), and agree on the sign.", "binding_energy": "The 3 functionals span 1.01 eV (29% of rev-vdW-DF2's value), and agree on the sign.", "top_over_the_free_atom": "The 3 functionals span 1.32 eV (51% of rev-vdW-DF2's value), and agree on the sign."}, "rates": {"about": "log₁₀ of the passages a second of an atom at the upper landing, by Arrhenius's law with an assumed, and not calculated, attempt frequency of 10¹³ per second. It leaves out getting away on the far side, and the atom's leaving by easier ways.", "at_100_C": {"rev-vdW-DF2": 0.8, "r²SCAN+rVV10": 1.0, "RPBE": -3.3, "spread_in_decades": 4.3}, "at_400_C": {"rev-vdW-DF2": 6.3, "r²SCAN+rVV10": 6.3, "RPBE": 3.9, "spread_in_decades": 2.4}}, "landing_from_above": {"height_A": 1.78, "nearest_neighbours_A": {"Ta": [2.64, 2.64, 2.64]}, "guest_hirshfeld_moment_muB": 0.06, "guest_bader_charge_e": -0.19, "largest_move_of_a_sheet_atom_A": 0.06, "cell_moment_muB": {"rev-vdW-DF2": 1.14, "r²SCAN+rVV10": 0.96, "RPBE": 1.31}, "work_function_of_the_upper_face_eV": 5.82}, "top_of_the_path": {"height_A": 0.0, "nearest_neighbours_A": {"Ta": [2.42, 2.42, 2.42]}, "guest_hirshfeld_moment_muB": 0.0, "guest_bader_charge_e": -0.5, "largest_move_of_a_sheet_atom_A": 0.55, "cell_moment_muB": {"rev-vdW-DF2": 0.0, "r²SCAN+rVV10": 0.31, "RPBE": 0.0}, "work_function_of_the_upper_face_eV": 5.87, "energy_of_bending_the_sheet_alone_eV": 0.82}, "path": {"about": "From above to below, in rev-vdW-DF2, without the finer mesh. Energies count from the landing from above, and the images' include the smearing's entropy.", "steps": [{"minimum_eV": 0.0, "height_A": 1.78, "nearest_neighbours_A": {"Ta": [2.64, 2.64, 2.64]}}, {"hop": "climbed", "top_eV": 0.94, "images_height_A": [1.78, 1.36, 0.76, 0.0, -0.75, -1.36, -1.78], "images_eV": [0.0, 0.05, 0.49, 0.95, 0.5, 0.05, 0.0], "images_cell_moment_muB": [1.1, 0.0, 0.0, 0.0, 0.0, 0.0, 1.1]}, {"minimum_eV": 0.0, "height_A": -1.78, "nearest_neighbours_A": {"Ta": [2.64, 2.64, 2.64]}}], "crosses_this_far_from_the_axis_A": 0.0}, "structures": {"about": "Cartesian positions in Å, from rev-vdW-DF2, of the guest and of 24 of the sheet's atoms about its way.", "cell": [[13.302, 0.0, 0.0], [-6.651, 11.52, 0.0], [0.0, 0.0, 17.0]], "empty": ["Ta -1.70 0.98 0.00", "Ta -3.27 3.82 0.00", "S -1.63 2.81 1.59", "S -1.63 2.81 -1.59", "Ta 1.66 -4.81 0.00", "Ta 0.00 -1.87 0.00", "S 1.60 -2.83 1.56", "S 1.60 -2.83 -1.56", "Ta 1.62 0.94 0.00", "S 3.25 0.03 1.56", "S 3.25 0.03 -1.56", "Ta -0.02 3.83 0.00", "S 1.65 2.81 1.55", "S 1.65 2.81 -1.55", "Ta 3.28 -1.90 0.00", "Ta 4.99 0.97 0.00", "Ta 3.32 3.88 0.00", "Ta -4.94 0.92 0.00", "S -3.25 0.01 1.59", "S -3.25 0.01 -1.59", "Ta -1.70 -4.82 0.00", "Ta -3.33 -1.90 0.00", "S -1.61 -2.83 1.55", "S -1.61 -2.83 -1.55"], "landing_from_above": ["Cu -0.03 0.02 1.77", "Ta -1.70 0.98 -0.03", "Ta -3.29 3.79 0.00", "S -1.63 2.83 1.58", "S -1.63 2.83 -1.60", "Ta 1.63 -4.78 0.00", "Ta -0.01 -1.92 -0.02", "S 1.63 -2.83 1.57", "S 1.63 -2.83 -1.58", "Ta 1.66 0.97 -0.02", "S 3.26 0.00 1.57", "S 3.27 0.01 -1.58", "Ta 0.00 3.81 0.00", "S 1.63 2.83 1.58", "S 1.64 2.83 -1.58", "Ta 3.29 -1.90 0.00", "Ta 4.96 0.98 0.00", "Ta 3.31 3.82 0.00", "Ta -4.93 0.96 0.00", "S -3.27 -0.01 1.58", "S -3.27 -0.01 -1.60", "Ta -1.65 -4.77 0.00", "Ta -3.30 -1.90 0.00", "S -1.63 -2.83 1.58", "S -1.63 -2.83 -1.58"], "top_of_the_path": ["Cu 0.00 0.00 0.01", "Ta -2.10 1.21 0.13", "Ta -3.37 3.83 0.02", "S -1.64 2.96 1.68", "S -1.65 2.88 -1.57", "Ta 1.64 -4.83 -0.01", "Ta 0.00 -2.42 -0.06", "S 1.69 -2.87 1.59", "S 1.71 -2.90 -1.65", "Ta 2.09 1.21 -0.07", "S 3.33 -0.02 1.59", "S 3.37 -0.03 -1.66", "Ta -0.01 3.86 0.01", "S 1.66 2.91 1.60", "S 1.64 2.95 -1.65", "Ta 3.35 -1.94 -0.02", "Ta 5.00 0.99 -0.01", "Ta 3.38 3.83 -0.02", "Ta -5.00 1.00 0.02", "S -3.38 -0.05 1.69", "S -3.32 -0.01 -1.57", "Ta -1.63 -4.84 -0.02", "Ta -3.35 -1.93 0.01", "S -1.69 -2.89 1.60", "S -1.73 -2.89 -1.64"]}, "run_times": ["relaxation with rev-vdW-DF2 in our DFT code (3 atoms): 9 s on 8 vCPUs (AMD EPYC).", "starting structures, relaxed by the learned potential PET-MAD-S 1.6 (46 atoms): 27 s on 4 vCPUs (AMD EPYC).", "rev-vdW-DF2 relaxations in our DFT code, with searches for lower electronic states, 17 runs (46 to 47 atoms): 79 to 283 s each on 16 vCPUs (AMD EPYC).", "a search for resting places and paths, by the learned potential PET-MAD-S 1.6 (47 atoms): 287 s on 8 vCPUs (Intel Xeon).", "rev-vdW-DF2 climbing elastic band in our DFT code, with a search for lower electronic states at its top (47 atoms): 833 s on 16 vCPUs (AMD EPYC).", "single points in our DFT code, with searches for lower electronic states, by rev-vdW-DF2, r²SCAN+rVV10, RPBE, 4 runs (1 to 47 atoms): 32 to 1,182 s each on 16 vCPUs (AMD EPYC).", "single points in our DFT code, with searches for lower electronic states, by rev-vdW-DF2 (46 atoms): 99 s on 16 vCPUs (AMD EPYC).", "rev-vdW-DF2 relaxation of the solid metal in our DFT code (1 atoms): 7 s on 8 vCPUs (AMD EPYC)."]}